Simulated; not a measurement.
{"formula": "Sr3SnSe4", "space_group": "Pmm2", "property": "shifts of the vibrations at Γ with pressure", "method": {"name": "harmonic modes at Γ, from force constants by displacements in r²SCAN+rVV10, in cells with 2% less and more volume, with the shape and atoms relaxed", "program": "The DFT code, with our own scripts for the modes and their slopes", "known_error": "In our tests on 14 insulators without moments, half of 62 measured slopes, all under 10 cm⁻¹ per GPa, were met within 0.4, and nine in ten within 1.1."}, "notes": ["A Grüneisen parameter is −d ln ν/d ln V, and a slope is that times the frequency over the bulk modulus, both at zero pressure and 0 K.", "Under 50 cm⁻¹ neither a Grüneisen parameter nor a slope counts as a value, since a small error in the forces can change them much.", "In our tests, two codes' Grüneisen parameters differed by up to 0.15 for lines above 170 cm⁻¹, and mostly by up to 0.4 for those from 90 to 150, and none under 90 was compared. For a line near 90 cm⁻¹ that pressure softens fast, they were −5.9 and −4.4.", "Polar modes are taken at their transverse frequencies.", "The values leave out spin–orbit coupling."], "caution": "The crystal's structure or ground state is in some doubt; see the notes after the results.", "values": {"highest_mode_slope_cm-1_per_GPa": 5.7, "highest_mode_gruneisen_parameter": 1.5, "least_gruneisen_parameter_of_modes_from_50_cm-1": -1.0, "modes": [{"frequency_cm-1": 40, "symmetry": "B1", "allowed_in": "Raman and infrared", "gruneisen_parameter": null, "slope_cm-1_per_GPa": null, "kinetic_energy_and_motion": "Se 63%, Sn 20%, Sr 17%"}, {"frequency_cm-1": 40, "symmetry": "A1", "allowed_in": "Raman and infrared", "gruneisen_parameter": null, "slope_cm-1_per_GPa": null, "kinetic_energy_and_motion": "Se 50%, Sn 32%, Sr 17%"}, {"frequency_cm-1": 44, "symmetry": "B2", "allowed_in": "Raman and infrared", "gruneisen_parameter": null, "slope_cm-1_per_GPa": null, "kinetic_energy_and_motion": "Sr 53%, Se 47%"}, {"frequency_cm-1": 45, "symmetry": "A2", "allowed_in": "Raman", "gruneisen_parameter": null, "slope_cm-1_per_GPa": null, "kinetic_energy_and_motion": "Sr 54%, Se 46%"}, {"frequency_cm-1": 58, "symmetry": "B1", "allowed_in": "Raman and infrared", "gruneisen_parameter": -0.9, "slope_cm-1_per_GPa": -1.2, "kinetic_energy_and_motion": "Sn 51%, Se 44%; stretches Sn–Se"}, {"frequency_cm-1": 62, "symmetry": "B1", "allowed_in": "Raman and infrared", "gruneisen_parameter": -0.2, "slope_cm-1_per_GPa": -0.2, "kinetic_energy_and_motion": "Sr 48%, Se 40%"}, {"frequency_cm-1": 62, "symmetry": "A1", "allowed_in": "Raman and infrared", "gruneisen_parameter": -0.4, "slope_cm-1_per_GPa": -0.5, "kinetic_energy_and_motion": "Sr 52%, Se 47%"}, {"frequency_cm-1": 68, "symmetry": "B2", "allowed_in": "Raman and infrared", "gruneisen_parameter": 4.6, "slope_cm-1_per_GPa": 7.0, "kinetic_energy_and_motion": "Sn 66%, Se 33%; stretches Sn–Se"}, {"frequency_cm-1": 99, "symmetry": "B2", "allowed_in": "Raman and infrared", "gruneisen_parameter": 0.1, "slope_cm-1_per_GPa": 0.2, "kinetic_energy_and_motion": "Se 52%, Sr 43%"}, {"frequency_cm-1": 105, "symmetry": "A1", "allowed_in": "Raman and infrared", "gruneisen_parameter": -1.0, "slope_cm-1_per_GPa": -2.4, "kinetic_energy_and_motion": "Se 51%, Sn 37%; stretches Sn–Se"}, {"frequency_cm-1": 116, "symmetry": "A1", "allowed_in": "Raman and infrared", "gruneisen_parameter": 1.1, "slope_cm-1_per_GPa": 2.8, "kinetic_energy_and_motion": "Se 47%, Sr 41%; stretches Sn–Se"}, {"frequency_cm-1": 124, "symmetry": "B2", "allowed_in": "Raman and infrared", "gruneisen_parameter": 2.3, "slope_cm-1_per_GPa": 6.3, "kinetic_energy_and_motion": "Sr 60%, Se 39%"}, {"frequency_cm-1": 147, "symmetry": "B1", "allowed_in": "Raman and infrared", "gruneisen_parameter": 2.1, "slope_cm-1_per_GPa": 6.9, "kinetic_energy_and_motion": "Se 54%, Sr 46%"}, {"frequency_cm-1": 148, "symmetry": "A1", "allowed_in": "Raman and infrared", "gruneisen_parameter": 2.1, "slope_cm-1_per_GPa": 6.8, "kinetic_energy_and_motion": "Se 54%, Sr 46%"}, {"frequency_cm-1": 149, "symmetry": "A2", "allowed_in": "Raman", "gruneisen_parameter": 2.1, "slope_cm-1_per_GPa": 7.1, "kinetic_energy_and_motion": "Se 54%, Sr 46%"}, {"frequency_cm-1": 149, "symmetry": "B2", "allowed_in": "Raman and infrared", "gruneisen_parameter": 2.0, "slope_cm-1_per_GPa": 6.7, "kinetic_energy_and_motion": "Se 55%, Sr 45%"}, {"frequency_cm-1": 150, "symmetry": "B2", "allowed_in": "Raman and infrared", "gruneisen_parameter": 1.7, "slope_cm-1_per_GPa": 5.6, "kinetic_energy_and_motion": "Se 63%, Sr 33%"}, {"frequency_cm-1": 150, "symmetry": "B1", "allowed_in": "Raman and infrared", "gruneisen_parameter": 2.2, "slope_cm-1_per_GPa": 7.3, "kinetic_energy_and_motion": "Se 54%, Sr 46%"}, {"frequency_cm-1": 151, "symmetry": "A1", "allowed_in": "Raman and infrared", "gruneisen_parameter": 2.1, "slope_cm-1_per_GPa": 7.3, "kinetic_energy_and_motion": "Se 54%, Sr 46%"}, {"frequency_cm-1": 158, "symmetry": "A1", "allowed_in": "Raman and infrared", "gruneisen_parameter": 0.8, "slope_cm-1_per_GPa": 2.9, "kinetic_energy_and_motion": "Se 52%, Sr 48%"}, {"frequency_cm-1": 169, "symmetry": "B2", "allowed_in": "Raman and infrared", "gruneisen_parameter": 1.5, "slope_cm-1_per_GPa": 5.7, "kinetic_energy_and_motion": "Se 66%, Sr 27%"}], "bulk_modulus_GPa": 45, "percent_change_of_axes_for_1_percent_of_volume": {"a": 0.3, "b": 0.33, "c": 0.38}}, "structure": {"cell": {"a": 4.365, "b": 12.399, "c": 4.412}, "sites": [["Sr", "1a", 0, 0, 0], ["Sr", "2h", 0.5, 0.2528, 0.4968], ["Sn", "1b", 0, 0.5, 0.014], ["Se", "1c", 0.5, 0, 0.4998], ["Se", "1d", 0.5, 0.5, 0.4311], ["Se", "2g", 0, 0.2526, 0.9985]], "relaxed_in": "r²SCAN+rVV10", "starting_structure": "a calculated one from the Open Quantum Materials Database"}, "ground_state": {"method": "r²SCAN+rVV10", "program": "dft", "energy_above_hull_meV_per_atom": 20, "magnetic_order": "none"}, "notes_on_the_results": {"notes": ["A separate calculation of its harmonic spectrum, by frozen waves, found no imaginary mode at its own wavevectors.", "The remaining notes are on the crystal's structure and ground state.", "At its size, the gap in r²SCAN+rVV10 is typically 20 to 40% too narrow, by our tests, and can be under half the real one."]}, "run_times": {"this_property": ["r²SCAN+rVV10 relaxation in a fixed cell, 6 runs (8 atoms, 144 k-points): from 15 s to 26 s (both of those: 3 steps) on 16 vCPUs (AMD EPYC), summing to 2.1 min.", "r²SCAN+rVV10 finite-difference Γ-point phonons with their ground state, 4 runs (8 atoms): from 2.4 min (100 k-points) to 7.0 min (378 k-points) on 16 vCPUs, summing to 17 min.", "Together these used 5.2 vCPU-hours."]}}